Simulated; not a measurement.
{"formula": "Sr6Si2NF", "space_group": "Fm-3m", "property": "Seebeck coefficient against doping and temperature", "of": {"carriers": "holes"}, "method": {"name": "Boltzmann equation at a constant relaxation time, on r²SCAN's bands with spin–orbit coupling and without rVV10", "program": "The DFT code and BoltzTraP2 26.3.1", "known_error": "In our tests on 18 doped crystals with gaps under 1 eV in r²SCAN, it missed 76 measured coefficients by 24 μV/K in the median, and nine in ten by under 100."}, "notes": ["BoltzTraP2 interpolated the bands from 87 k-points that symmetry leaves distinct, and misses further points near the edges by about 4 meV.", "Each mass is that of one parabolic band with as many holes and the same conductivity or Seebeck coefficient. Those are of the holes alone, and count the undoped crystal's own among them.", "While one sign of carrier conducts, the coefficient depends on how the relaxation time changes with energy, and not on its length. The second set of values has scattering in proportion to the density of states, which in doped crystals missed measurements by more, nearly always falling short, and sometimes had the wrong sign.", "The highest power factor is sought among the dopings of 10¹⁷ to 10²¹ per cm³ that give the coefficient the carriers' own sign, and leave the Fermi level within 0.5 eV of the gap.", "Doping only moves the Fermi level in the static crystal's bands, which is crude at 10²¹ per cm³. Phonon drag and polarons are left out, and whether the crystal can be so doped or so heated isn't calculated."], "caution": "Some of these results are doubtful; see the notes after them.", "values": {"net_doping_per_cm3": [1e+18, 1e+19, 1e+20, 1e+21], "seebeck_coefficient_microvolt_per_K": {"300 K": [351, 178, 59, 19], "600 K": [118, 244, 114, 41], "900 K": [70, 158, 159, 62]}, "seebeck_coefficient_with_scattering_by_density_of_states_microvolt_per_K": {"300 K": [268, 115, 15, -17], "600 K": [39, 158, 44, -27], "900 K": [20, 76, 72, -28]}, "conductivity_over_relaxation_time_1e18_per_ohm_m_s": {"300 K": [0.23, 2.2, 17, 67], "600 K": [0.78, 2.0, 15, 64], "900 K": [2.5, 2.9, 13, 59]}, "undoped_seebeck_coefficient_microvolt_per_K": {"300 K": 3, "600 K": 54, "900 K": 58}, "undoped_seebeck_coefficient_with_scattering_by_density_of_states_microvolt_per_K": {"300 K": -89, "600 K": -6, "900 K": 13}, "undoped_conductivity_over_relaxation_time_1e18_per_ohm_m_s": {"300 K": 0.042, "600 K": 0.74, "900 K": 2.4}, "undoped_carriers_of_each_sign_per_cm3": {"300 K": 8.6e+16, "600 K": 2.1e+18, "900 K": 9.2e+18}, "fermi_level_below_the_valence_band_top_eV": {"300 K": [-0.03, 0.04, 0.18, 0.49], "600 K": [-0.09, -0.01, 0.16, 0.48], "900 K": [-0.1, -0.06, 0.12, 0.44]}, "conductivity_mass_in_electron_masses": {"300 K": [0.12, 0.13, 0.17, 0.42], "600 K": [0.15, 0.15, 0.19, 0.44], "900 K": [0.19, 0.19, 0.22, 0.48]}, "seebeck_mass_in_electron_masses": {"300 K": [0.35, 0.37, 0.43, 0.63], "600 K": [0.4, 0.41, 0.46, 0.68], "900 K": [0.45, 0.46, 0.5, 0.71]}, "highest_power_factor_over_relaxation_time_1e10_W_per_m_K2_s": {"300 K": 7.5, "600 K": 20, "900 K": 33}, "doping_at_that_power_factor_per_cm3": {"300 K": 2e+19, "600 K": 6e+19, "900 K": 2e+20}, "seebeck_coefficient_at_that_power_factor_microvolt_per_K": {"300 K": 129, "600 K": 140, "900 K": 136}, "gap_of_these_bands_eV": 0.19}, "structure": {"cell": {"a": 10.157}, "sites": [["Sr", "24e", 0.2434, 0, 0], ["Si", "8c", 0.25, 0.25, 0.25], ["N", "4a", 0, 0, 0], ["F", "4b", 0.5, 0.5, 0.5]], "relaxed_in": "r²SCAN+rVV10", "starting_structure": "a calculated one from the Alexandria database"}, "ground_state": {"method": "r²SCAN+rVV10", "program": "dft", "energy_above_hull_meV_per_atom": 20, "magnetic_order": "none"}, "notes_on_the_results": {"notes": ["The undoped crystal's own electrons and holes change the coefficient by 10 μV/K or more up to 10¹⁹ per cm³ at 600 K and up to 10¹⁹ at 900 K, and the second set's often at heavier doping and lower temperature too. Those values hang on the gap, and on giving electrons and holes the same relaxation time. r²SCAN usually makes a gap too narrow. HSE06 gives these bands a gap of 0.38 eV.", "The bands have a gap of 0.19 eV, against a gap of 0.20 eV without spin–orbit coupling.", "Within 0.3 eV of their top, the valence bands have maxima at Γ (one valley, shared by 2 bands) and at Γ (one valley, 0.03 eV lower).", "The undoped values hang on the gap, and the coefficient above all on the assumption that electrons and holes have the same relaxation time. At 300 and 600 K the two sets disagree even in its sign, so the bands alone don't settle it. At 300 K they hold only for a perfect crystal, since a real one's defects can outnumber so few carriers.", "The remaining notes are on the crystal's structure and ground state.", "In r²SCAN+rVV10, a gap as narrow as this crystal's is often half the real one, or less."]}, "run_times": {"this_property": ["r²SCAN single point, 2 runs (10 atoms): 8 s (4×4×4 k-mesh) and 8 s (6×6×6 k-mesh) on 4 vCPUs (AMD EPYC).", "r²SCAN single point with band energies, 4 runs (10 atoms, 5×5×5 k-mesh): from 7 s (bands at 2 k-points) to 12 s (bands at 32 k-points) on 4 vCPUs (AMD EPYC), summing to 38 s.", "r²SCAN+SOC single point with band energies, 4 runs (10 atoms, 4×4×4 k-mesh): from 6 s (bands at 24 k-points) to 15 s (bands at 38 k-points) on 16 vCPUs, summing to 40 s.", "BoltzTraP2, band interpolation and Boltzmann transport (10 atoms, 12 bands, 87 irreducible k-points): 6 s on 4 vCPUs (Intel Xeon).", "BoltzTraP2, band interpolation and search for valleys (10 atoms, 12 bands, 87 irreducible k-points): 6 s on 4 vCPUs (Intel Xeon).", "Together these used 15 vCPU-minutes."]}}